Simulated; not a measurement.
{"formula": "BeSiP2", "space_group": "I-42d", "property": "point defect", "of": {"defect": "Si vacancy"}, "method": {"name": "HSE06 supercell at one k-point, with the atoms held where r²SCAN left them after a search in PBEsol, and corrected for its size", "program": "VASP 6.6.1, with our DFT code for the band gap and the permittivities, and pydefect 0.10.1 for the correction"}, "notes": ["Charges from +2 to −4 were calculated, in a supercell of 48 atoms whose images lie 9.6 Å apart. There, at one mean-value k-point, away from Γ, VASP relaxed 44 defect structures with PBEsol, and then, with r²SCAN, the best at each charge that the defect held. A relaxation stops, often at its first step in the second functional, once it is predicted to gain under 4 meV more in the first or 8 meV in the second, and that gain is counted. One that runs out of steps may have up to 50 meV left. The size correction (after Kumagai and Oba) uses a static permittivity of 9.7 to 10.1 by axis.", "VASP then ran HSE06 on six of the defect's structures and on the perfect cell, with the atoms held. Those are the states that were stable in r²SCAN or might become so, and the hybrid hasn't tested any other charge. The valence-band top is the perfect cell's highest level, moved by r²SCAN's step from its k-point to the true top, and the gap of 1.9 eV is HSE06's by our DFT code.", "At a charge of −2 or above, the vacancy's holes can bond the anions around it in many ways. So further starting structures brought those anions together, or moved one towards the empty site. The most promising new structures, if any, were also relaxed in r²SCAN, and count where it finds them clearly lower. A still lower one isn't ruled out.", "The remaining notes are on the crystal's structure and ground state.", "The gap in r²SCAN is typically 20 to 30% too narrow, by our tests."], "caution": "Some of these results are doubtful; see the notes after them.", "structure": {"cell": {"a": 5.117, "c": 10.201}, "sites": [["Be", "4a", 0, 0, 0], ["Si", "4b", 0, 0, 0.5], ["P", "8d", 0.2367, 0.25, 0.125]], "relaxed_in": "r²SCAN", "starting_structure": "a calculated one from the Alexandria database"}, "values": {"host_band_gap_eV": 1.87, "stable_charges": [2, 1, 0], "further_charges_may_be_stable": true, "transition_levels": [{"charges": "+2/+1", "above_valence_band_eV": 0.35, "below_conduction_band_eV": 1.52}, {"charges": "+1/0", "above_valence_band_eV": 0.89, "below_conduction_band_eV": 0.99}]}, "ground_state": {"method": "r²SCAN", "program": "our DFT code", "energy_above_hull_meV_per_atom": 0, "magnetic_order": "none"}, "notes_on_the_results": {"notes": ["As the Fermi level rises through the gap, the defect's charge goes from +2 to +1, then 0. (+2/+1) lies 0.35 eV above the valence-band top and 1.52 eV below the conduction-band bottom. (+1/0) lies 0.89 eV above the valence-band top and 0.99 eV below the conduction-band bottom. No negative state was found to be stable in the gap (though the crossing (0/−2) lies only 0.18 eV inside the conduction band).", "Counting from the valence-band top, the study from r²SCAN's energies, in the same gap, has (+2/+1) at 0.35 eV; (+1/0) at 0.93 eV.", "At a charge of 0, one P atom nearby moves 2.2 Å, into the empty site, and then has 3 P at 2.22 to 2.25 Å. At a charge of +1, with one unpaired electron and 49% of the atoms' spin on one Si, one P atom nearby moves 2.1 Å, into the empty site, and then has 3 P at 2.23 Å. At a charge of +2, one P atom nearby moves 2.1 Å, into the empty site, and then has 3 P at 2.23 Å.", "At a charge of 0, +1 and +2 it has in effect become P on Si's site beside a vacancy of P. No barrier to that change was calculated, so a plain vacancy may persist, with other levels. Only the nearest neighbours are listed, so longer bonds may be left out.", "The study in r²SCAN has these doubts, which the hybrid hasn't tested. With the Fermi level at the conduction-band bottom, Be on Si's site and a distant vacancy of Be together cost 1.9 eV less, so there this vacancy may turn into such a pair."], "on_the_method": {"known_error": "This sort of defect wasn't checked systematically, but donors' levels deeper than 0.1 eV were 0.3 eV from measured ones on average, and anion vacancies' 0.5 eV."}}, "run_times": {"this_property": ["Our DFT code, r²SCAN single point (8 atoms, 75 k-points): 4 s on 4 vCPUs (Intel Xeon 6975P-C).", "Our DFT code, HSE06 single point with band energies (8 atoms, 147 k-points, bands at 2 k-points): 4.2 min on 16 vCPUs (Intel Xeon).", "Our DFT code, r²SCAN single point with band energies (8 atoms, 147 k-points, bands at 4 k-points): 6 s on 4 vCPUs (Intel Xeon).", "Our DFT code, r²SCAN DFPT Γ-point phonons, permittivity and Born charges with their ground state (8 atoms, 200 k-points, 600-point k-mesh for the density and further k-points of its own for the field's response): 17 s on 16 vCPUs (AMD EPYC).", "pydefect, finite-size charge corrections, 47 runs: 2 to 3 s each on 4 vCPUs, summing to 1.9 min.", "Its runs, timed or not, include those on the perfect crystal, and the semilocal search for the defect's structures."]}}